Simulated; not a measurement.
{"formula": "Zr5Si4", "space_group": "P4_12_12", "property": "electric field gradients and quadrupole couplings", "method": {"name": "r²SCAN", "program": "dft", "known_error": "In our tests on 74 crystals, 83 quadrupole couplings of various elements lay typically 10% from the measured ones, and within 25% four times in five, though small ones can be far off."}, "notes": ["The gradients are for atoms at rest. Vzz is the tensor's principal value of largest size. A coupling is the size of eQVzz/h, for the isotope's tabulated quadrupole moment Q (Stone, IAEA, INDC(NDS)-0833, 2021). A site's number counts its element's sites in the structure's order."], "caution": "Some of these results are doubtful; see the notes after them.", "values": {"sites": {"Zr1": {"Vzz_1e21_V_per_m2": -1.09, "asymmetry": 0.88, "Vzz_axis": "towards a neighbouring Si", "isotope": "91Zr", "quadrupole_coupling_size_MHz": 4.65, "highest_NQR_line_MHz": 1.25}, "Zr2": {"Vzz_1e21_V_per_m2": -3.86, "asymmetry": 0.57, "Vzz_axis": "at 14° to its shortest bond (to Si)", "isotope": "91Zr", "quadrupole_coupling_size_MHz": 16.4, "highest_NQR_line_MHz": 4.66}, "Zr3": {"Vzz_1e21_V_per_m2": 2.85, "asymmetry": 0.98, "isotope": "91Zr", "quadrupole_coupling_size_MHz": 12.1, "highest_NQR_line_MHz": 3.22}, "Si1": {"Vzz_1e21_V_per_m2": 3.06, "asymmetry": 0.89}, "Si2": {"Vzz_1e21_V_per_m2": -3.25, "asymmetry": 0.24}}}, "structure": {"cell": {"a": 7.141, "c": 13.06}, "sites": [["Zr", "4a", 0.1758, 0.1758, 0], ["Zr", "8b", 0.001, 0.6487, 0.7141], ["Zr", "8b", 0.0012, 0.8549, 0.1233], ["Si", "8b", 0.0519, 0.3, 0.8117], ["Si", "8b", 0.1477, 0.795, 0.9278]], "relaxed_in": "r²SCAN", "starting_structure": "a calculated one from the Materials Project"}, "ground_state": {"method": "r²SCAN", "program": "dft", "energy_above_hull_meV_per_atom": 0, "magnetic_order": "none"}, "notes_on_the_results": {"notes": ["At Zr1, a coarser mesh of k-points changes the gradient by 7%.", "At Si1 and Si2, a coarser mesh of k-points may change the gradient by up to a quarter, or by 0.04 × 10²¹ V/m² where it is small.", "Where the asymmetry is near 1, Vzz's sign and axis say little."]}, "run_times": {"this_property": ["r²SCAN single point with electric field gradients, 2 runs (36 atoms): 13 s (72 k-points) and 16 s (150 k-points) on 16 vCPUs (AMD EPYC)."]}}